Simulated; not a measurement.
{"formula": "Rb3H6TeO6Cl3", "space_group": "R-3c", "property": "lattice thermal conductivity", "of": {"temperature_K": 300}, "method": {"name": "harmonic phonons by finite displacements in r²SCAN", "program": "Our DFT code for the forces and phonopy 4.13 for the interpolation, with our own scripts for the force constants and sums", "known_error": "In our tests of r²SCAN, 11 of 136 crystals with a measured structure had an imaginary mode, and in 7 crystals whose lowest mode was at 20i to 73i cm⁻¹, VASP's lay within 9 cm⁻¹ of it."}, "notes": ["The values leave out spin–orbit coupling.", "The remaining notes are on the crystal's structure and ground state.", "The gap in r²SCAN is typically 20 to 30% too narrow, by our tests."], "structure": {"cell": {"a": 14.614, "c": 10.533}, "sites": [["Rb", "18e", 0.4539, 0, 0.25], ["H", "36f", 0.0599, 0.1459, 0.3469], ["Te", "6b", 0, 0, 0], ["Cl", "18e", 0.2349, 0, 0.25], ["O", "36f", 0.022, 0.1197, 0.8995]], "relaxed_in": "r²SCAN", "starting_structure": "a calculated one from the Materials Project"}, "values": {"conductivity_W_per_m_K": null}, "ground_state": {"method": "r²SCAN", "program": "our DFT code", "energy_above_hull_meV_per_atom": 0, "magnetic_order": "none"}, "notes_on_the_results": {"notes": ["No conductivity was calculated, since the Boltzmann equation needs every phonon to be real.", "There are imaginary modes at 2 of the 4 wavevectors that were calculated. The lowest calculated mode is 15i cm⁻¹ at Γ. It has 52% of its kinetic energy on Rb, 22% on Cl, 14% on Te and 12% on O, and moves the atoms mostly along c. So the crystal would probably distort at 0 K, unless zero-point motion prevents it. Heat can make such a structure stable, which harmonic phonons can't show."]}, "run_times": {"this_property": ["Our DFT code, r²SCAN single point (38 atoms, 32 k-points): 29 s on 4 vCPUs (AMD EPYC).", "Our DFT code, r²SCAN single point, 92 runs: from 13 s (38 atoms, 32 k-points) to 35 s (76 atoms, 16 k-points) on 16 vCPUs (AMD EPYC), summing to 39 min.", "Our DFT code, r²SCAN DFPT permittivity and Born charges with their ground state (38 atoms, 3×3×3 k-mesh, further k-points of its own for the field's response): 18 s on 16 vCPUs (AMD EPYC).", "phonopy, phonon spectrum and thermal properties from given force constants (38 atoms): 8 s on 4 vCPUs (AMD EPYC).", "phonopy, phonon density of states from given force constants (38 atoms): 3 s on 4 vCPUs (AMD EPYC).", "Together these used 11 vCPU-hours."]}}